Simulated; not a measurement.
{"step": "Ge• + HCl → Ge–Cl + H", "site": "a dangling bond on Ge, backed by two O and one Ge", "place": "1.1 Å into the amorphous GeO₂ from interface 1, Ge(001) under GeO₂", "stack": "GeO₂ on Ge(001) (model 2)", "series": ["a molecule that passivates one dangling bond and frees an H atom (at H100, a dangling bond on Ge, backed by two O and one Ge) in a stack of GeO₂ on Ge(001) (model 2), by the molecule"], "model": "The clean cell has 192 atoms and is 11.4 × 11.4 Å in the plane. It repeats 18 Å of Ge and 10 Å of amorphous GeO₂, with no vacuum. In the plane the Ge has r²SCAN's lattice constant (a = 5.677 Å). The film is one small, fully bonded network of about 3.7 g/cm³, which stands in for the glass. The channel's atoms with one, two and three bonds to O number 3, 6 and 1 at interface 1, and 3, 3 and 4 at interface 2. The cell is one of 48 networks that were annealed by switching bonds under a model of springs, with four H atoms on chosen sorts of site. The learned potential PET-MAD relaxed the lowest, and r²SCAN chose among eight for a low energy, a clean gap, a small field in the channel and a usual density. The cell was aged until 47 anneals and pushes with PET-MAD proposed nothing that r²SCAN put 0.01 eV lower. r²SCAN then relaxed its atoms and its period. A real interface has many local structures, and this is only one.", "method": "Plane-wave PAW DFT in our DFT code, with waves that fade out about a cutoff of 510 eV and end at 561, the one k-point (¼, ¼, ¼) and 0.01 eV of Gaussian smearing. A model of springs sketched routes for this step, with its possible partners and the sides from which they meet. A learned potential followed those, and proposed 3 routes. The meta-GGA r²SCAN took a single point at each one's top, and relaxed the ends of the lowest 1, with all atoms free in a fixed lattice. It ran a climbing-image nudged elastic band of five inner images on 1 of them. The screened hybrid HSE06 then relaxed that route's ends and band again. The values in the double range-separated hybrid HISS and the long-range corrected hybrid LC-ωPBE are single points on HSE06's structures. The values in r²SCAN+rVV10 and the GGA RPBE are single points on r²SCAN's structures. The periodic images of each stage's fitted dipole are removed by this study's own model of layered dielectrics. Every functional's start, top and end were solved with a search for lower electronic states. This is one step at one site of one model, and another mechanism can be lower. The energies have no vibrations, tunnelling or temperature.", "known_errors": "Against 10 measured activation energies of H₂'s reaction with dangling bonds and of the H's loss, with zero-point terms, HSE06 was 0.35 eV off on average (16% of their size). That missed our marks, but beat predicting no change between like cases. The others' mean misses were: HISS 0.36 eV (17%), r²SCAN 0.39 eV (18%). At the Si and Ge of a channel, its barriers counted from H₂ in the gas were on average 0.33 eV too low (21%), and its energies to free an H atom 0.48 eV too high (18%). Some of the measured barriers count from H₂ dissolved in the oxide, which could move that first error by 0.1 eV (6%) either way. Those are all in Si, SiGe, SiC or SiO₂, and no other material's, passivant's or step's energy was checked. In 162 cases drawn at random, a wider search from another seed found a top over 0.1 eV lower in r²SCAN for 11, by up to 1.05 eV (65% of its barrier). In 124 cases, VASP's r²SCAN barrier on the same structures differed by 0.01 eV on average (0.9%). A site alone was relaxed once from the clean stack's structure, with no search for lower forms. ", "notes": ["In HSE06 and r²SCAN the H that is given off ends bonded to O185, and not as a free atom.", "In HSE06 and r²SCAN an atom over 5 Å away moves by over 0.4 Å between the ends, so the energies may include a change in the stack itself.", "In HSE06 and r²SCAN the start lies under 0.03 eV below the top, and so is hardly a minimum.", "In HSE06, HISS, r²SCAN, r²SCAN+rVV10 and RPBE the end has an electron in the stack's own bands, or on atoms further from the site. Its energy then may depend on this thin cell, so no barrier or reaction energy uses it.", "In LC-ωPBE the end has spin or a change of bonds elsewhere in the stack. Its energy then depends on this thin cell, so no barrier or reaction energy uses it."], "conventions": "The reaction energy is the end's less the start's. Each is this route's own local minimum, with the reactants or the products side by side, and their lowest form can lie well under it. Atoms keep their numbers in the clean stack, but for added ones and the site's own H, which follow those, and z runs across the layers. Each near atom is given in one periodic image, so a bond may cross the cell's edge. An IAO charge is an atom's charge in our DFT code's intrinsic atomic orbitals.", "bonds_in_HSE06": {"broken": ["Cl193–H194"], "formed": ["Ge99–Cl193", "O185–H194"]}, "barrier_eV": {"HSE06": 0.02, "HISS": 0.07, "LC-ωPBE": 0.1, "r²SCAN": 0.01, "r²SCAN+rVV10": 0.01, "RPBE": 0.0}, "eV over the neutral dangling bond alone and HCl in the gas": {"start": {"HSE06": 0.73, "HISS": 0.64, "LC-ωPBE": 0.68, "r²SCAN": 0.43, "r²SCAN+rVV10": 0.11, "RPBE": 1.35}, "top": {"HSE06": 0.75, "HISS": 0.71, "LC-ωPBE": 0.78, "r²SCAN": 0.43, "r²SCAN+rVV10": 0.12, "RPBE": 1.35}}, "eV over the neutral passivated site alone and a free H atom": {"start": {"HSE06": -0.57, "HISS": -0.45, "LC-ωPBE": -0.33, "r²SCAN": -0.75, "r²SCAN+rVV10": -0.82, "RPBE": -0.67}, "top": {"HSE06": -0.55, "HISS": -0.38, "LC-ωPBE": -0.23, "r²SCAN": -0.75, "r²SCAN+rVV10": -0.82, "RPBE": -0.67}}, "reaction_energy_between_the_separated_parts_eV": {"HSE06": 1.29, "HISS": 1.09, "LC-ωPBE": 1.0, "r²SCAN": 1.18, "r²SCAN+rVV10": 0.93, "RPBE": 2.02}, "agreement_of_the_functionals": {"spread_of_the_barrier": "0.10 eV, where HSE06's barrier is 0.02 eV"}, "paths": {"HSE06": {"distance_along_it_angstrom": [0.0, 0.45, 1.0, 1.71, 2.5, 3.19, 3.88], "uncorrected_energy_eV": [0.0, 0.02, -0.08, -0.36, -0.56, -0.67, -0.71], "lengths_angstrom": {"Ge99–Cl193": [3.01, 2.84, 2.49, 2.23, 2.21, 2.2, 2.21], "O185–H194": [1.57, 1.3, 1.03, 1.0, 0.99, 0.99, 0.99], "Cl193–H194": [1.33, 1.44, 1.79, 1.92, 1.97, 1.98, 1.98]}}, "r²SCAN": {"distance_along_it_angstrom": [0.0, 0.33, 1.01, 1.75, 2.5, 3.26, 4.01], "uncorrected_energy_eV": [0.0, 0.01, -0.08, -0.39, -0.54, -0.64, -0.7], "lengths_angstrom": {"Ge99–Cl193": [2.99, 2.86, 2.45, 2.23, 2.22, 2.21, 2.21], "O185–H194": [1.52, 1.32, 1.03, 1.0, 1.0, 0.99, 0.99], "Cl193–H194": [1.35, 1.44, 1.8, 1.93, 1.97, 1.99, 1.99]}}}, "hydrogen's_vibrations_in_r²SCAN": {"moving_atoms_with_all_others_held": ["H194"], "harmonic_modes_per_cm": {"start": [701, 920, 1983], "top": [825, 1101, 1174], "end": [463, 1183, 3123]}, "note": "The top's unstable mode needs atoms that are held here, so it isn't among these, and the top's zero-point term keeps a mode too many.", "zero_point_energy_to_add_eV": {"barrier": {"H": -0.031, "D": -0.022}, "reverse_barrier": {"H": -0.103, "D": -0.073}, "reaction_energy": {"H": 0.072, "D": 0.051}}}, "electrons_in_HSE06": {"gap of Ge, eV": 0.67, "start": {"iao_charges": {"Cl193": -0.16, "H194": 0.23, "Ge99": 0.86}, "hirshfeld_spins": {"Ge99": 0.37, "Ge96": 0.17, "Cl193": 0.07, "O133": 0.06}, "localised orbitals over the valence edge of Ge": [{"eV": -3.17, "spin": "down", "filling": 1.0, "largest_shares": {"Cl193": 0.26, "O154": 0.07}}, {"eV": -0.14, "spin": "up", "filling": 1.0, "largest_shares": {"Ge99": 0.28, "Ge96": 0.17, "Cl193": 0.07, "Ge125": 0.06}}]}, "top": {"iao_charges": {"Cl193": -0.24, "H194": 0.27, "Ge99": 0.86}, "hirshfeld_spins": {"Ge99": 0.34, "Ge96": 0.17, "Cl193": 0.1, "Ge125": 0.06}, "localised orbitals over the valence edge of Ge": [{"eV": -3.03, "spin": "down", "filling": 1.0, "largest_shares": {"Cl193": 0.37}}, {"eV": 0.05, "spin": "up", "filling": 1.0, "largest_shares": {"Ge99": 0.27, "Ge96": 0.17, "Cl193": 0.09, "Ge125": 0.06}}]}, "end": {"iao_charges": {"Cl193": -0.26, "H194": 0.39, "Ge99": 1.07}, "hirshfeld_spins": {"Ge2": 0.04, "Ge77": 0.02, "Ge82": 0.02, "Ge125": 0.02}}}, "ends_in_HSE06": {"start": [{"atom": "Cl193", "bonds_angstrom": {"H194": 1.328}}, {"atom": "H194", "bonds_angstrom": {"Cl193": 1.328}}, {"atom": "Ge99", "bonds_angstrom": {"O133": 1.776, "O165": 1.783, "Ge96": 2.539}, "bond_angles_degrees": [94.1, 103.3, 116.4]}], "end": [{"atom": "Cl193", "bonds_angstrom": {"Ge99": 2.208}}, {"atom": "H194", "bonds_angstrom": {"O185": 0.988}}, {"atom": "Ge99", "bonds_angstrom": {"O165": 1.746, "O133": 1.749, "Cl193": 2.208, "Ge96": 2.425}, "bond_angles_degrees": [97.4, 100.1, 100.8, 108.8, 114.1, 131.6]}]}, "near_atoms_in_HSE06_angstrom": {"start": {"H194": [-0.05, -0.15, 0.03], "O185": [-0.03, 1.38, -0.31], "Cl193": [0.14, -1.34, 0.59], "Ge119": [1.43, 1.59, -1.26], "Ge114": [-0.63, 2.13, 1.17], "O154": [2.33, 0.16, -0.83], "O148": [-1.25, 0.92, 2.22], "Ge99": [0.1, -2.27, -2.28], "O135": [-2.5, -1.73, -0.95], "O170": [-3.17, 0.91, -0.69], "O181": [0.84, 1.61, -2.88], "Ge4": [-1.81, -0.53, 2.98], "O168": [-1.93, 3.13, 0.61], "O144": [-2.62, -1.7, 2.0], "Ge115": [-2.77, -2.6, 0.52], "O166": [2.27, -3.34, 0.04], "O161": [-0.49, -1.32, 3.81], "O189": [0.5, -3.48, 2.2], "O165": [1.69, -2.89, -2.78], "O133": [-0.88, -3.74, -2.13], "Ge96": [-1.35, -1.27, -4.1], "Ge130": [-1.08, -4.91, -0.88], "Ge126": [2.01, -4.08, -4.02], "O138": [0.43, -4.7, -4.46]}, "top, those over 0.1 Å from the start": {"H194": [0.0, 0.0, 0.0], "O185": [0.06, 1.27, -0.24], "Cl193": [0.05, -1.37, 0.43], "O135": [-2.59, -1.77, -1.01], "O168": [-1.85, 3.1, 0.53]}, "end, those over 0.1 Å from the start": {"H194": [-0.15, 0.38, -0.36], "O185": [0.21, 1.28, -0.18], "Cl193": [-0.05, -1.56, -0.74], "Ge119": [1.69, 1.49, -1.27], "Ge114": [-0.51, 2.15, 1.28], "O154": [2.57, 0.09, -0.79], "O148": [-0.83, 1.01, 2.5], "Ge99": [-0.1, -2.59, -2.69], "O135": [-3.19, -2.07, -0.95], "O170": [-3.14, 0.74, -0.61], "O181": [0.89, 1.54, -2.79], "Ge4": [-1.69, -0.45, 2.96], "O168": [-1.85, 2.95, 0.56], "O144": [-1.98, -1.26, 1.46], "Ge115": [-2.71, -2.6, 0.63], "O166": [2.47, -3.11, 0.21], "O161": [-0.56, -1.34, 3.92], "O189": [0.4, -3.22, 2.06], "O165": [1.58, -3.07, -2.73], "O133": [-1.21, -3.89, -2.33], "Ge96": [-1.43, -1.27, -4.23]}}, "run_times": ["r²SCAN relaxation in our DFT code (192 atoms): 68 s on 16 vCPUs (AMD EPYC).", "r²SCAN single point with a search for lower states in our DFT code, 5 runs (191 to 193 atoms): 164 to 707 s each on 16 vCPUs (AMD EPYC, Intel Xeon).", "sketches of the reaction's routes from a model of springs: 4 s on 2 vCPUs (AMD EPYC).", "searches for saddles and their ends with a learned potential, and not DFT (193 atoms): 70 s on one shared H100.", "r²SCAN single point in our DFT code, 3 runs (193 atoms): 150 to 190 s each on 16 vCPUs (Intel Xeon, Intel Xeon 6975P-C).", "r²SCAN relaxation of a reaction's end in our DFT code, 4 runs (191 to 193 atoms): 294 to 585 s each on 16 vCPUs (AMD EPYC, Intel Xeon).", "r²SCAN elastic band in our DFT code (193 atoms): 1,708 s on 32 vCPUs (AMD EPYC).", "r²SCAN single point with a search for lower states in our DFT code (192 atoms): 13 s on one H100.", "HSE06 relaxation in our DFT code (192 atoms): 273 s on 32 vCPUs (AMD EPYC).", "HSE06 single point with a search for lower states in our DFT code, 2 runs (191 to 192 atoms): 41 to 60 s each on one H200.", "HSE06 relaxation of a reaction's end in our DFT code, 2 runs (193 atoms): 537 to 544 s each on 32 vCPUs (AMD EPYC).", "HSE06 elastic band in our DFT code (193 atoms): 293 s on one H100.", "HSE06 single point with a search for lower states in our DFT code, 4 runs (192 to 193 atoms): 43 to 48 s each on one H100.", "HSE06 relaxation of a reaction's end in our DFT code (191 atoms): 23 s on one H200.", "HSE06 relaxation of a reaction's end in our DFT code (192 atoms): 18 s on one H100.", "HISS single point with a search for lower states in our DFT code, 4 runs (192 to 193 atoms): 58 to 59 s each on one H100.", "HISS single point with a search for lower states in our DFT code, 2 runs (191 to 192 atoms): 61 to 71 s each on one H200.", "RPBE single point with a search for lower states in our DFT code, 5 runs (191 to 193 atoms): 199 to 363 s each on 16 vCPUs (AMD EPYC, AMD EPYC 9755, Intel Xeon).", "RPBE single point with a search for lower states in our DFT code (192 atoms): 12 s on one H100.", "r²SCAN+rVV10 single point with a search for lower states in our DFT code, 5 runs (191 to 193 atoms): 323 to 456 s each on 16 vCPUs (AMD EPYC, Intel Xeon, Intel Xeon 6975P-C).", "r²SCAN+rVV10 single point with a search for lower states in our DFT code (192 atoms): 13 s on one H100.", "LC-ωPBE single point with a search for lower states in our DFT code, 4 runs (192 to 193 atoms): 84 to 149 s each on one H100.", "LC-ωPBE single point with a search for lower states in our DFT code, 2 runs (191 to 192 atoms): 74 to 116 s each on one H200.", "r²SCAN displacements of hydrogen in our DFT code, 3 runs (193 atoms): 545 to 791 s each on 16 vCPUs (AMD EPYC, Intel Xeon)."]}